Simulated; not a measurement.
{"formula": "Ba7Se5S", "space_group": "Cmcm", "property": "orbital make-up of the electronic states", "method": {"name": "r²SCAN+rVV10, with Löwdin's projections of the states", "program": "our DFT code", "known_error": "In our tests on 61 crystals, our DFT code and VASP agreed within 0.05 eV on a centre and 1 point on a share nine times in ten, but another choice of orbitals often changes a share by 10 to 60% of itself, and typically moves a centre by 0.1 eV, or by 0.3 for an early metal's d and 0.7 for a metal's p."}, "notes": ["Our DFT code projects the states on free atoms' orbitals, made orthogonal by Löwdin's method, and our own script averages over energy, so counts and shares are approximate.", "A shell's centre is the mean energy of the middle 80% of its filled states, over all its element's atoms, and its marks are the means around their 10% and 90% points. Its count includes its share of the bonds, so a formally empty shell has one too.", "Energies are from the Fermi level, and states are counted down to −17 eV. A shell may have gaps between its marks, so its centre is a mean and needn't be a level. Weight in a distant band can pull a mark far out, and the centre too.", "Densities of states are of both spins, and are converged to about 5%, except beside narrow peaks and in dips. Those at the Fermi level are averaged over about 0.1 eV, so beside a steep edge they take in its tail.", "The rest of the states lies in shells that aren't named, such as most elements' outer s, or in no orbital, as between the atoms. Most metals' empty p shells aren't projected on, so their neighbours' counts and shares take in part of that weight.", "The empty d shell of Ba is projected on for the shares, and not for the counts.", "The d shell of Ba is wide enough to take in part of the neighbours' states, so its weight at the Fermi level can be too high.", "These states are calculated without spin–orbit coupling, which would split Ba 5p and Se 4p.", "The remaining notes are on the crystal's structure and ground state.", "r²SCAN+rVV10 can give a metal moments that are too large, or that the real one lacks, and can choose the wrong order."], "caution": "The crystal's structure or ground state is in some doubt; see the notes after the results.", "values": {"filled_shells": {"Ba 5p": {"electrons_per_atom": 6.0, "centre_eV": -14.69, "lower_mark_eV": -15.3, "upper_mark_eV": -13.7}, "Se 4p": {"electrons_per_atom": 5.4, "centre_eV": -3.64, "lower_mark_eV": -4.3, "upper_mark_eV": -3.2}, "S 3p": {"electrons_per_atom": 5.4, "centre_eV": -3.89, "lower_mark_eV": -4.4, "upper_mark_eV": -3.5}}, "states_at_the_fermi_level_per_eV_per_atom": 0.28, "mean_states_per_eV_per_atom_in_ranges_from_the_fermi_level": {"−1.5 to 0 eV": 0.1, "−0.3 to 0 eV": 0.24, "0 to 0.3 eV": 0.39, "0 to 1.5 eV": 0.68}, "shares_at_the_fermi_level_percent": {"Ba 5d": 90, "Se 4p": 2, "S 3p": 1, "the rest": 7}, "states_at_the_fermi_level_per_eV_per_atom_of_its_element": {"Ba 5d": 0.47, "Se 4p": 0.018, "S 3p": 0.026}}, "structure": {"cell": {"a": 4.586, "b": 15.241, "c": 27.349}, "sites": [["Ba", "4c", 0, 0.4497, 0.25], ["Ba", "8f", 0, 0.0855, 0.6063], ["Ba", "8f", 0, 0.1852, 0.1811], ["Ba", "8f", 0, 0.3618, 0.536], ["Se", "4a", 0, 0, 0], ["Se", "8f", 0, 0.2747, 0.0756], ["Se", "8f", 0, 0.4517, 0.646], ["S", "4c", 0, 0.7951, 0.25]], "relaxed_in": "r²SCAN+rVV10", "starting_structure": "a calculated one from the Alexandria database"}, "ground_state": {"method": "r²SCAN+rVV10", "program": "our DFT code", "energy_above_hull_meV_per_atom": 83, "magnetic_order": "ferromagnetic", "kind_of_order_is_decided_in_this_method": false}, "notes_on_the_results": {"notes": ["Within 1.5 eV of the Fermi level the density of states, per eV and atom and averaged over about 0.1 eV, is highest (0.88) at the upper end of that range. Unaveraged, it is under 0.002, as in a gap or a very light band, from about −2.89 to −0.94 eV.", "The remaining notes are on the crystal's structure and ground state.", "The magnetic order is undecided, since a rougher run with opposed spins, which are slight within the atomic spheres, ended near or below parallel spins and wasn't followed up."]}, "run_times": {"this_property": ["Our DFT code, r²SCAN+rVV10 single point with density of states, 2 runs (26 atoms, 192 k-points, 675-point k-mesh for the density of states, spin-polarised): 21 to 23 min each on 16 vCPUs (Intel Xeon).", "Of these, the runs added for the analysis of the shells (methods run: r²SCAN+rVV10) used 6.3 vCPU-hours.", "Of these, the runs added for the analysis of the Fermi level (methods run: r²SCAN+rVV10) used 5.6 vCPU-hours.", "A calculation may also rest on runs that weren't added for it."]}}